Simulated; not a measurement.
{"formula": "In12Ga6Bi", "space_group": "P-1", "property": "plasma frequency and Fermi velocity", "method": {"name": "r²SCAN", "program": "The DFT code and BoltzTraP2 26.3.1", "known_error": "In our tests on 28 metals, its plasma frequencies missed the measured ones by 13% in the median and were mostly too high, most of all in the magnets Fe and FeSn, at 1.7 and 2.6 times the measured."}, "notes": ["The sums over the Fermi surface are at 300 K, without spin–orbit coupling. The plasma frequency is Drude's, unscreened. All electrons are taken to have one mean free path λ, which isn't calculated. Correlations that make electrons heavier are left out."], "caution": "Some of these results are doubtful; see the notes after them.", "values": {"plasma_frequency_eV": 4.62, "rms_fermi_velocity_1e5_m_per_s": 7.22, "resistivity_times_mean_free_path_1e-16_ohm_m2": 17.9, "lowest_plasma_frequency_eV": 4.13, "highest_plasma_frequency_eV": 5.07, "resistivity_times_mean_free_path_along_best_axis_1e-16_ohm_m2": 15.4, "resistivity_times_mean_free_path_along_worst_axis_1e-16_ohm_m2": 21.9}, "structure": {"cell": {"a": 6.79, "b": 7.297, "c": 9.867, "alpha": 92.38, "beta": 100.61, "gamma": 91.49}, "sites": [["In", "2i", -0.0209, 0.8741, 0.3092], ["In", "2i", 0.1996, 0.4028, 0.0784], ["In", "2i", 0.1657, 0.7676, 0.6155], ["In", "2i", 0.2369, 0.4579, 0.3993], ["In", "2i", 0.3991, 1.0381, 0.2428], ["In", "2i", 0.6226, 0.2197, 0.0429], ["Ga", "2i", 0.1405, 0.481, 0.794], ["Ga", "2i", 0.4785, 0.3493, 0.7658], ["Ga", "2i", 0.4959, 0.8056, 0.4772], ["Bi", "1a", 0, 0, 0]], "relaxed_in": "r²SCAN", "starting_structure": "a calculated one from the Alexandria database"}, "ground_state": {"method": "r²SCAN", "program": "dft", "energy_above_hull_meV_per_atom": 63, "magnetic_order": "none"}, "notes_on_the_results": {"notes": ["The plasma frequency is 5.07 eV at 13° from [111], 4.59 at 20° from b and 4.13 at 23° from [10−1], with a root mean square of 4.62. On their own k-mesh, these sums have 0.39 states per eV and atom at the Fermi level.", "The resistivity times λ is 15.4 × 10⁻¹⁶ Ω m² at 11° from [111], 17.6 at 22° from b and 21.9 at 24° from a, with a harmonic mean of 17.9.", "A check of the slopes at some points suggests that the interpolation makes the plasma frequency about 3% too low.", "The remaining notes are on the crystal's structure and ground state.", "The crystal's relaxation moved far from the starting structure."]}, "run_times": {"this_property": ["r²SCAN single point with band energies, 23 runs (19 atoms, 96 k-points): from 61 s (bands at 320 k-points) to 7.3 min (bands at 1,555 k-points) on 16 vCPUs, summing to 69 min.", "BoltzTraP2, band interpolation and Boltzmann transport, 4 runs (19 atoms): from 3 s (8 bands, 85 irreducible k-points) to 16 s (9 bands, 1,730 irreducible k-points) on 4 vCPUs (AMD EPYC), summing to 33 s.", "BoltzTraP2, band interpolation and Boltzmann transport, 2 runs (19 atoms, 9 bands): 45 s (4,862 irreducible k-points) and 8.5 min (14,002 irreducible k-points) on 32 vCPUs.", "Together these used 23 vCPU-hours."]}}